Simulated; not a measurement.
{"formula": "V3Rh5", "space_group": "Cmmm", "property": "magnetocrystalline anisotropy and orbital moments", "method": {"name": "r²SCAN with spin–orbit coupling, in the projected form, by second variation, summed by tetrahedra", "program": "dft", "known_error": "On 20 ferromagnetic metals in our tests, given their measured structures and orders, it had the measured easy direction for 16 and the anisotropy constant within a factor of two for 10, but another order can reverse its sign. r²SCAN has no unique form for spins that can tilt. On 60 random magnets with small cells, in the DFT code but with smearing, older PAW data and coarser k-meshes, the spin–orbit part in its multicollinear form, which we trust less, differed from the projected form's by a median of 21%, and had the other sign for 6. In the projected form, second variation came within 10% of self-consistent runs for 56 of the 58 of those that had both."}, "notes": ["The anisotropy is for 0 K, and includes the dipolar energy. We haven't tested the orbital moments against measurements.", "The remaining notes are on the crystal's structure and ground state.", "r²SCAN can give a metal moments that are too large, or that the real one lacks, and can choose the wrong order."], "structure": {"cell": {"a": 7.362, "b": 7.732, "c": 3.799}, "sites": [["V", "2a", 0, 0, 0], ["V", "4j", 0, 0.2679, 0.5], ["Rh", "2b", 0.5, 0, 0], ["Rh", "4e", 0.25, 0.25, 0], ["Rh", "4h", 0.235, 0, 0.5]], "relaxed_in": "r²SCAN", "starting_structure": "a calculated one from the Alexandria database"}, "values": {"anisotropy_constant_MJ_per_m3": 0.029, "anisotropy_energy_meV_per_magnetic_atom": 0.0066, "easy_axis": "c", "hard_axis": "a", "direction_is_clear_of_the_k_point_error": false, "orbital_moments_μB": {"spins along c": {"V1": 0.013, "Rh1": 0.013}, "spins along b": {"V1": 0.004, "Rh1": 0.009}}}, "ground_state": {"method": "r²SCAN", "program": "dft", "energy_above_hull_meV_per_atom": 22, "magnetic_order": "antiferromagnetic"}, "notes_on_the_results": {"notes": ["In the calculated order, spins are parallel out to 3.59 Å, and opposed in all of the V2–V2 pairs at 3.69 Å and in none of the V1–V1 pairs at 3.80 Å. An element's sites are numbered as they come in the structure. The real crystal's pattern can be another.", "Spin–orbit coupling is added to the collinear state by second variation. In r²SCAN the spin moments within atomic spheres are V1 ±0.84, V2 ±0.60, Rh1 ±0.06 μB.", "The easiest direction comes out as c. Spins along b cost 0.0066 meV per magnetic atom more, and along a, the hardest, 0.0217. The barrier between the first two is K = 0.0293 MJ/m³, to within about 0.0150 from the k-points and how they are summed. K is too near its error, so which direction is easier isn't settled.", "In meV per magnetic atom, the energy along b less that along c is made of +0.0018 from spin–orbit coupling in second variation with smearing, +0.0042 from removing the smearing and +0.0006 from the dipolar fields between the atoms (without a sample's shape). Half the change in each element's spin–orbit energy is V +0.0007, Rh +0.0015. That splits what two elements cause together equally between them, and would add up to the first part if second order were exact. The shares leave out what removing the smearing adds, so they are at best a rough guide to which element causes the anisotropy.", "Orbital moments are means over a site's atoms, projected on orthogonalised (Löwdin) atomic orbitals, in second variation, and positive where parallel to the atom's spin.", "The dipolar part is summed over the spin density of the run without spin–orbit coupling. It leaves out each atom's field on itself, taking an atom to be all the points that lie nearest to it. With touching spheres as the atoms, it would be +0.0005 meV per magnetic atom, in place of +0.0006.", "In its projected form, r²SCAN sees the spin density only along the direction that is being tested, so a tilt of the spins away from that direction has no exchange field.", "The finest k-mesh has 2,000 points. The directions' energies are summed on it by tetrahedra, which have no smearing but converge more slowly with the k-mesh. The density, the spin and orbital moments and the elements' shares have a Gaussian smearing of 0.1 eV. The PAW data and the cutoff, of 495 eV, are the defaults of the DFT code."]}, "run_times": {"this_property": ["r²SCAN single point (16 atoms, 250 k-points, spin-polarised): 50 s on 8 vCPUs (Intel Xeon).", "NumPy and SciPy, dipolar sum over the spin density: 8 s on 8 vCPUs (Intel Xeon).", "r²SCAN single point with force-theorem magnetic anisotropy, continued from the converged state (16 atoms, 250 k-points, 2,000-point k-mesh for the non-self-consistent bands, spin-polarised): 9.9 min on 8 vCPUs (Intel Xeon).", "Together these used 87 vCPU-minutes."]}}